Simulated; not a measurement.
{"formula": "Zr4CO", "space_group": "Pnc2", "property": "relaxed structure and formation energy", "method": {"name": "r²SCAN", "program": "dft", "known_error": "On alloys and other crystals with few anions or none in our tests, it missed measured formation enthalpies by 0.05 eV per atom and volumes by 1.5% on average. Its competing phases and elements may have used any of our builds. Put on one zero, their energies agreed within 0.13 meV per atom in nine of ten, but about one magnetic run in fifty ended in another state."}, "notes": ["A learned potential took the relaxation's first steps, and DFT finished it. No distortion of lower symmetry was looked for, except any that an order of spins or orbitals brings, so the crystal may be unstable against one.", "The hull is built from a list of measured and predicted phases of these elements, in the same method. Most of those were relaxed by a learned potential and then loosely by DFT, which in a few left the potential's cell as it was.", "In our tests the cohesive energies of 22 transition metals missed by 0.4 eV per atom on average, and a compound carries its elements' errors in proportion.", "The states at the Fermi level are averaged over about 0.1 eV.", "A label such as Zr1 counts that element's sites, in the structure's order.", "The formation energy is relative to ω-Zr (lower in r²SCAN than its usual form), graphite and O₂ molecules.", "Our list of phases has no other structure of this formula, so none was compared."], "values": {"formation_energy_eV_per_atom": -1.308, "energy_above_hull_meV_per_atom": 70, "cohesive_energy_eV_per_atom": 6.84, "band_gap_eV": 0.0, "states_at_fermi_level_per_eV_per_atom": 0.66, "unenhanced_sommerfeld_coefficient_mJ_per_K2_per_mol_of_atoms": 1.56, "density_g_per_cm3": 6.61, "volume_Å3_per_atom": 16.45, "magnetic_order": "none", "dimensions_of_bonding": 3, "is_polar": true, "nearest_neighbours_Å": {"Zr–C": 2.29, "Zr–O": 2.29}, "neighbours": {"Zr1": "2 C at 2.29 and 2.33 Å, 1 O at 2.30 Å and 12 Zr at 3.19 to 3.32 Å", "Zr2": "2 O at 2.29 and 2.33 Å, 1 C at 2.29 Å and 12 Zr at 3.18 to 3.36 Å", "C": "6 Zr (4 at 2.29 and 2 at 2.33 Å) [CZr₆ octahedron]", "O": "6 Zr (2 at 2.29, 2 at 2.30 and 2 at 2.33 Å) [OZr₆ octahedron]"}, "lowest_mixture_of_other_formulas": [{"formula": "Zr3O", "space_group": "R-3c", "share_of_atoms": 0.518, "formation_energy_eV_per_atom": -1.52, "structure_is_from": "the Materials Project"}, {"formula": "Zr3C2", "space_group": "Fddd", "share_of_atoms": 0.278, "formation_energy_eV_per_atom": -0.885, "structure_is_from": "OQMD"}, {"formula": "Zr6C3O2", "space_group": "C2/m", "share_of_atoms": 0.204, "formation_energy_eV_per_atom": -1.685, "structure_is_from": "Alexandria"}], "energy_above_that_mixture_meV_per_atom": 70}, "structure": {"cell": {"a": 5.736, "b": 5.285, "c": 6.51}, "sites": [["Zr", "4c", 0.169, 0.2453, 0], ["Zr", "4c", 0.3326, 0.7394, 0.2467], ["C", "2a", 0, 0, 0.7512], ["O", "2b", 0.5, 0, 0.9992]], "relaxed_in": "r²SCAN", "before_relaxation": {"source": "a calculated one from the Alexandria database", "space_group": "Pnc2", "cell": {"a": 5.763, "b": 5.308, "c": 6.533}, "sites": [["Zr", "4c", 0.1683, 0.2452, 0], ["Zr", "4c", 0.3316, 0.7393, 0.2468], ["C", "2a", 0, 0, 0.7502], ["O", "2b", 0.5, 0, 0.9998]]}}, "notes_on_the_results": {"notes": ["Through its 2 C and 1 O, Zr1 shares an edge with 1 Zr, and corners with 13 Zr (Zr–C/O–Zr 88 to 180°). Through its 1 C and 2 O, Zr2 shares an edge with 1 Zr, and corners with 13 Zr (Zr–O/C–Zr 88 to 179°).", "No lower state came from starting with parallel or opposed spins."]}, "run_times": {"relaxation_and_ground_state": ["The learned potential PET-MAD, first guess at the structure, which DFT may not use (12 atoms): 13 s on 4 vCPUs (AMD EPYC).", "r²SCAN single point, 6 runs (12 atoms): from 11 s (160 k-points, light settings) to 33 s (160 k-points, spin-polarised, light settings) on 4 vCPUs (AMD EPYC), summing to 2.6 min.", "r²SCAN single point, 6 runs (12 atoms): from 12 s (480 k-points) to 18 s (160 k-points, spin-polarised, light settings) on 16 vCPUs (AMD EPYC), summing to 87 s.", "r²SCAN relaxation (12 atoms, 200 k-points, 6 steps): 14 s on 16 vCPUs (AMD EPYC).", "r²SCAN single point with band energies (12 atoms, 240 k-points, bands at 210 k-points): 15 s on 16 vCPUs (AMD EPYC).", "Together these used 42 vCPU-minutes."]}}